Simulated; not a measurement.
{"formula": "BaCdGaF7", "space_group": "C2/c", "property": "Bader charges", "method": {"name": "r²SCAN, with Bader's analysis of the density", "program": "our DFT code", "known_error": "In our tests on over 100 crystals, our DFT code's and VASP's mean charges of an element differed by 0.01 e in the median, and by about 0.3 e at most, in perchlorates, where our DFT code's match a calculation with all the electrons."}, "notes": ["A Bader charge is not an oxidation state: in a salt it's usually smaller, and in an alloy it also counts how the atoms share the space.", "Our own script averages the atoms' charges, and gives any maximum of the density on a bond between two like atoms of a non-metal or metalloid to those atoms.", "The remaining notes are on the crystal's structure and ground state.", "The gap of a halide in r²SCAN is typically 25 to 35% too narrow, by our tests."], "structure": {"cell": {"a": 13.893, "b": 5.349, "c": 14.967, "beta": 91.69}, "sites": [["Ba", "8f", 0.1915, 0.464, 0.1241], ["Cd", "4a", 0, 0, 0], ["Cd", "4e", 0, 0.955, 0.25], ["Ga", "8f", 0.1224, 0.4879, 0.875], ["F", "8f", 0.0043, 0.3845, 0.6526], ["F", "8f", 0.0611, 0.1058, 0.1287], ["F", "8f", 0.089, 0.342, 0.4802], ["F", "8f", 0.1223, 0.2332, 0.2995], ["F", "8f", 0.1364, 0.196, 0.9507], ["F", "8f", 0.1607, 0.2785, 0.7777], ["F", "8f", 0.248, 0.0503, 0.595]], "relaxed_in": "r²SCAN", "starting_structure": "a measured one from the Crystallography Open Database"}, "values": {"mean_charges_e": {"Ba": 1.77, "Cd": 1.53, "Ga": 2.19, "F": -0.78}, "mean_basin_volumes_Å3": {"Ba": 23.7, "Cd": 13.7, "Ga": 6.4, "F": 13.6}}, "ground_state": {"method": "r²SCAN", "program": "our DFT code", "energy_above_hull_meV_per_atom": 1, "magnetic_order": "none"}, "run_times": {"this_property": ["Our DFT code, r²SCAN single point with Bader charges (40 atoms, 80 k-points): 35 s on 16 vCPUs (AMD EPYC)."]}}